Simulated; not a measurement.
{"formula": "NiAgAs2", "space_group": "P-3m1", "property": "optical response and colour of a metal", "method": {"name": "r²SCAN", "program": "dft", "known_error": "In our tests on 21 metals, its reflectance near 633 nm missed the measured one by 4 percentage points in the median, but by 19 to 28 in copper, TiN and AuAl₂, and in an earlier test by 38 in VN."}, "notes": ["The spectrum is that of independent particles, without local fields or spin–orbit coupling. The free electrons' damping isn't calculated, but taken as 0.1 eV. The transitions between bands are smeared by 0.1 eV, and their lifetimes, which would smooth peaks and dips, are left out.", "A reflectance is a flat surface's at normal incidence, and the colour is that of its mirror reflection in daylight. They and ε are means over polarisations. The film is free-standing and has that mean ε, and the sunlight is AM1.5G. The sphere is far smaller than the wavelength, and a value for a range is a mean over photon energy.", "r²SCAN puts the filled d bands of Ag too high, so any transitions from them begin too low, in a true metal by some tenths of an eV.", "The lowest plasmon is taken as the first energy at which ε₁ rises through zero with an ε₂ under 2, or under 5 if that zero is sharp. The strongest peak of energy loss can lie far higher. Over 8 eV ε₁ often grazes zero, so the plasmon can be many eV wide, and another zero could have counted. Its energy hasn't been tested against measurement."], "values": {"unscreened_plasma_energy_of_free_electrons_eV": 5.33, "least_unscreened_plasma_energy_over_polarisations_eV": 4.05, "polarisation_of_plasmon_and_onset": "across c", "lowest_plasmon_eV": 17.12, "interband_onset_eV": null, "reflectance_percent": {"450 nm": 55, "550 nm": 62, "633 nm": 63, "650 nm": 63}, "permittivity_at_633_nm": {"ε1": -6.2, "ε2": 27}, "interband_ε2": {"0.5 eV": 26, "0.75 eV": 25, "1 eV": 27, "1.25 eV": 29, "1.5 eV": 31, "2 eV": 25, "3 eV": 11, "5 eV": 7.2}, "plasmonic_quality_−ε1/ε2_at_633_nm": 0.23, "colour_CIELAB": {"L*": 83, "a*": -1, "b*": 6, "C*": 6}, "sunlight_absorbed_by_an_opaque_piece_percent": 39, "daylight_through_a_10_nm_film_percent": 20, "width_of_hyperbolic_range_eV": 0.0, "absorption_of_a_small_sphere_in_water_um2_per_um3": {"400 to 700 nm": 16, "700 to 1350 nm": 4.4}, "mean_interband_ε2_from_800_to_2500_nm": 27}, "structure": {"cell": {"a": 3.798, "c": 5.485}, "sites": [["Ni", "1a", 0, 0, 0], ["Ag", "1b", 0, 0, 0.5], ["As", "2d", "1/3", "2/3", 0.1829]], "relaxed_in": "r²SCAN", "starting_structure": "a guess, made by putting other elements into a structure that a learned potential had relaxed, and scaling its cell"}, "ground_state": {"method": "r²SCAN", "program": "dft", "energy_above_hull_meV_per_atom": 112, "magnetic_order": "none"}, "notes_on_the_results": {"notes": ["The free electrons' plasma energy is 5.33 eV (5.9 across c and 4.1 along c). The plasmon is given for light polarised across c, where the crystal conducts best. With the transitions between bands, the lowest plasmon lies at 17.12 eV, where that polarisation's ε₁ rises through zero and ε₂, with the free electrons' part, is 0.70.", "Up to 8 eV, the mean ε₂ of the transitions between bands has a local peak of 31 at 1.5 eV. For light polarised across c, the ε₂ of the transitions between bands is already over 1 at 0.3 eV, the lowest energy that is looked at, so no onset is given. A clear window, in which it stays under 1 just above the plasmon, is looked for only where the plasmon lies under 5 eV.", "At 633 nm, by axis, ε is −9.6 + 25i across c and 0.47 + 29i along c. Depending on the polarisation, it reflects 65% across c and 59% along c, a contrast of 6 points.", "The absorption of a small sphere of it in water has no strong, clear peak between 0.5 and 5 eV, but rises to 76 μm² per μm³ by 5 eV. The sphere's plasmon needs ε₁ near −3.5 and a small ε₂.", "From 0.78 eV to 1.97 eV, ε₁ is negative for one polarisation and positive for another, and that is the widest of several such stretches. But to count as hyperbolic it has to be larger in size than ε₂ in both, and no such range is 0.05 eV wide. Within that stretch it comes nearest at 1.76 eV, where ε is −9.3 + 29i across c and 9.5 + 29i along c."]}, "run_times": {"this_property": ["r²SCAN single point with independent-particle optics (4 atoms, 972 k-points, 60 bands, k·p interpolation between the k-points): 40 s on 4 vCPUs (AMD EPYC)."]}}